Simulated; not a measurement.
{"formula": "ErTmO2Se", "space_group": "P2_1/m", "property": "electric field gradients and quadrupole couplings", "method": {"name": "r²SCAN", "program": "our DFT code", "known_error": "In our tests on 74 crystals, 83 quadrupole couplings of various elements lay typically 10% from the measured ones, and within 25% four times in five, though small ones can be far off."}, "notes": ["The gradients are for atoms at rest. Vzz is the tensor's principal value of largest size. A coupling is the size of eQVzz/h, for the isotope's tabulated quadrupole moment Q (Stone, IAEA, INDC(NDS)-0833, 2021). A site's number counts its element's sites in the structure's order.", "Any hyperfine field from the 4f moments of Er and Tm is left out.", "The remaining notes are on the crystal's structure and ground state.", "Er and Tm are calculated as trivalent, with their 4f electrons held in the core, so those moments and levels are left out. Their PAW files are pslibrary's, regenerated with an added f projector that was set by agreement with VASP.", "Tm's empty 4f level may really lie below the conduction band, and narrow the gap.", "The gap in r²SCAN is usually too narrow, unless a real 4f level lies inside it."], "caution": "Some of these results are doubtful; see the notes after them.", "structure": {"cell": {"a": 6.342, "b": 3.935, "c": 7.428, "beta": 106.99}, "sites": [["Er", "2e", 0.1794, 0.25, 0.4237], ["Tm", "2e", 0.1755, 0.25, 0.9158], ["O", "2e", 0.9795, 0.25, 0.6234], ["O", "2e", 0.9873, 0.25, 0.1186], ["Se", "2e", 0.5449, 0.25, 0.26]], "relaxed_in": "r²SCAN", "starting_structure": "a calculated one from the Alexandria database"}, "values": {"sites": {"Er": {"Vzz_1e21_V_per_m2": null}, "Tm": {"Vzz_1e21_V_per_m2": null}, "O1": {"Vzz_1e21_V_per_m2": 1.4, "asymmetry": 0.51, "Vzz_axis": "at 83° to its shortest bond (to Tm)", "isotope": "17O", "quadrupole_coupling_size_MHz": 0.868, "highest_NQR_line_MHz": 0.249}, "O2": {"Vzz_1e21_V_per_m2": 1.38, "asymmetry": 0.28, "Vzz_axis": "at 87° to its shortest bond (to Tm)", "isotope": "17O", "quadrupole_coupling_size_MHz": 0.855, "highest_NQR_line_MHz": 0.253}, "Se": {"Vzz_1e21_V_per_m2": 5.27, "asymmetry": 0.99}}}, "ground_state": {"method": "r²SCAN", "program": "our DFT code", "energy_above_hull_meV_per_atom": 0, "magnetic_order_without_4f_moments": "none"}, "notes_on_the_results": {"notes": ["In 10²¹ V/m², Vzz comes out as +13.5 (asymmetry 0.09) at Er and +13.1 (asymmetry 0.63) at Tm. That isn't given as a value, since the 4f electrons are frozen as a round shell, which leaves out their own gradient.", "By Löwdin's projections, O1's p orbital along the axis of Vzz holds 1.66 electrons, and the two across it 1.66 each on average; O2's p orbital along the axis of Vzz holds 1.66 electrons, and the two across it 1.66 each on average. These counts move charge from anions to cations, so they compare only between sites with like neighbours, and to about 0.03 electron. In our tests an imbalance of under 0.2 electron followed the gradient poorly.", "Where the asymmetry is near 1, Vzz's sign and axis say little."]}, "run_times": {"this_property": ["Our DFT code, r²SCAN single point with electric field gradients (10 atoms, 210 k-points): 22 s on 4 vCPUs (Intel Xeon).", "Our DFT code, r²SCAN single point (10 atoms, 210 k-points): 25 s on 4 vCPUs (Intel Xeon).", "Together these used 3.1 vCPU-minutes."]}}